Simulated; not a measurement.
{"formula": "CsCrP2O7", "space_group": "P2_1/c", "property": "band gap", "method": {"name": "HSE06, without phonons or spin–orbit coupling", "program": "dft", "known_error": "In our tests on 44 magnetic insulators of 3d metals, HSE06 missed the measured gap, mostly an edge of absorption, by 0.7 eV on average, and was usually too wide."}, "notes": ["Excitations within a partly filled d shell can absorb light far below this gap.", "Coordinates of k are in the reciprocal axes of the conventional cell.", "The remaining notes are on the crystal's structure and ground state.", "r²SCAN+U can choose the wrong magnetic order, or give one to a crystal that really has none."], "values": {"band_gap_eV": 4.92, "gap_type": "direct", "valence_top_at": "zone-boundary point k = (0, 0, 0.5)", "conduction_bottom_at": "zone-boundary point k = (0, 0, 0.5)", "least_direct_gap_eV": 4.92, "sizes_of_the_largest_moments_within_atomic_spheres_μB": {"Cr": 2.45}}, "structure": {"cell": {"a": 7.689, "b": 9.898, "c": 8.348, "beta": 104.98}, "sites": [["Cs", "4e", 0.197, 0.2049, 0.04], ["Cr", "4e", 0.2407, 0.6016, 0.2592], ["P", "4e", 0.1292, 0.5947, 0.8335], ["P", "4e", 0.4232, 0.6264, 0.6827], ["O", "4e", 0.0173, 0.0031, 0.7673], ["O", "4e", 0.0935, 0.738, 0.7652], ["O", "4e", 0.1548, 0.5846, 0.0172], ["O", "4e", 0.3151, 0.5459, 0.7964], ["O", "4e", 0.318, 0.6022, 0.5059], ["O", "4e", 0.3889, 0.0668, 0.7698], ["O", "4e", 0.434, 0.7255, 0.2361]], "relaxed_in": "r²SCAN+U (U = 1 eV on Cr)", "starting_structure": "a calculated one from the Materials Project"}, "ground_state": {"method": "r²SCAN+U", "program": "dft", "energy_above_hull_meV_per_atom": 0, "band_gap_eV": 3.36, "magnetic_order": "antiferromagnetic"}, "notes_on_the_results": {"notes": ["The valence bands are as high at a point near k = (0, 0, 0.33), to within 0.01 eV."]}, "run_times": {"this_property": ["HSE06 single point with band energies (44 atoms, 8 k-points, bands at 6 k-points, spin-polarised): 1.8 min on 16 vCPUs (AMD EPYC)."]}}